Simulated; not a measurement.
{"formula": "RbCo(SO4)2", "space_group": "C2/m", "property": "refractive index and optical absorption", "method": {"name": "r²SCAN+U by independent particles, moved to HSE06's gap, without excitons, local fields, phonons or spin–orbit coupling", "program": "dft", "known_error": "We have no test on magnets, and in our tests on 54 other crystals with direct gaps over 1.2 eV, it missed the refractive index measured below the gap by 3% on average."}, "notes": ["In a magnet one shift for all transitions is crude, and those within an ion's own shell, which colour many such crystals, are missing. Its magnetic order, with its orbitals, has less symmetry than the given structure, and so adds to any difference between polarisations. Domains, or warmth, would average that part out.", "The onsets share the error of HSE06's gap. In our tests on 44 magnetic insulators of 3d metals, HSE06 missed the measured gap, mostly an edge of absorption, by 0.7 eV on average, and was usually too wide.", "The remaining notes are on the crystal's structure and ground state.", "In our tests on oxides, the gap in r²SCAN with a U missed measured ones by 0.5 eV on average, and was about as often too wide as too narrow.", "r²SCAN+U can choose the wrong magnetic order, or give one to a crystal that really has none."], "caution": "The crystal's structure or ground state is in some doubt; see the notes after the results.", "structure": {"cell": {"a": 8.114, "b": 5.189, "c": 8.15, "beta": 96.29}, "sites": [["Rb", "2a", 0, 0, 0], ["Co", "2c", 0, 0, 0.5], ["S", "4i", 0.3757, 0, 0.6882], ["O", "4i", 0.2435, 0, 0.5487], ["O", "4i", 0.3172, 0, 0.8499], ["O", "8j", 0.0176, 0.2677, 0.3274]], "relaxed_in": "r²SCAN+U (U = 2.3 eV on Co)", "starting_structure": "a calculated one from the Alexandria database"}, "values": {"refractive_index_at_long_wavelengths": 1.79, "electronic_permittivity": 3.21, "refractive_index_at_589_nm": 1.95, "refractive_index_at_589_nm_by_polarisation": {"at 29° from c": 1.87, "at 24° from a": 1.96, "at 12° from b": 2.02}, "birefringence_at_long_wavelengths": 0.087, "birefringence_at_589_nm": 0.15, "abbe_number": null, "onset_of_direct_absorption_at_1_per_μm_eV": 2.58, "onset_above_band_gap_eV": 0.09, "onset_of_direct_absorption_at_10_per_μm_eV": 2.75, "direct_absorption_at_589_nm_per_μm": 0, "efficiency_of_an_ideal_solar_cell_0.5_μm_thick_by_direct_absorption_percent": 10.7}, "ground_state": {"method": "r²SCAN+U", "program": "dft", "energy_above_hull_meV_per_atom": 0, "magnetic_order": "antiferromagnetic", "kind_of_order_is_decided_in_this_method": false}, "notes_on_the_results": {"notes": ["Every transition is moved up by 1.24 eV, which makes the least direct gap 2.52 eV, as in HSE06. The band gap in HSE06 is 2.49 eV, and without phonons nothing is absorbed between the two.", "The transition across r²SCAN+U's least direct gap is forbidden or nearly so: its Kane energy 2|p|²/m is under 0.01 eV. No transition at that point up to 3.0 eV higher has a mean Kane energy of 1 eV.", "Some polarisation reaches 1 per μm at 2.55 eV, and at 2.70 eV all of them do, a spread of 0.16 eV. The first polarisation lies at 19° from b and the last nearly perpendicular to the ab plane, 79° apart.", "Up to 10 eV, the mean ε₂, smoothed by 0.1 eV, has 5 peaks, of which the lowest in energy and the most prominent are 5.0 at 3.2 eV, 1.5 at 4.9 eV, 0.77 at 6.3 eV and 0.66 at 6.9 eV.", "The mean index rises by 0.3292 from 656 to 486 nm, for an Abbe number of 2.9, which doesn't count, since the crystal absorbs at or near those wavelengths.", "Sunlight (AM1.5G) offers 6.3 mA/cm² above the band gap of 2.49 eV, of which a film 500 nm thick on a mirror, with no reflection at its front, absorbs 5.3. With only the radiative loss of a perfect absorber with that gap, a film's efficiency would be 10.7%.", "The remaining notes are on the crystal's structure and ground state.", "In its magnetic order, a distortion shifts atoms by up to 0.01 Å, which is averaged out in the structure that is given."]}, "run_times": {"this_property": ["HSE06 single point with band energies (24 atoms, 30 k-points, bands at 7 k-points, spin-polarised): 2.6 min on 16 vCPUs (Intel Xeon).", "r²SCAN+U single point with independent-particle optics (24 atoms, 128 k-points, 169 bands, k·p interpolation between the k-points, spin-polarised): 2.7 min on 16 vCPUs (Intel Xeon).", "r²SCAN+U single point with independent-particle optics (24 atoms, 128 k-points, 1 k-point for the optics, 42 empty bands, spin-polarised): 65 s on 16 vCPUs (Intel Xeon).", "Together these used 1.7 vCPU-hours."]}}